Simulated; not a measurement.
{"formula": "K3InCr2Cl9", "space_group": "P-3m1", "property": "magnetic ground state among collinear orders", "method": {"name": "r²SCAN+U+rVV10 (U = 1 eV on Cr)", "program": "dft", "known_error": "On oxides and halides with a U in our tests, it told rightly whether a magnet has a net moment or is an antiferromagnet in 158 of 184, missed measured ordered moments by 0.3 μB on average, and gave an order to 10 of 11 that really have none. Its competing phases and elements may have used any of our builds. Put on one zero, their energies agreed within 0.13 meV per atom in nine of ten, but about one magnetic run in fifty ended in another state."}, "notes": ["The moments are spins alone, and a site's is that within a sphere whose radius is about 0.4 of its atom's shortest bond."], "caution": "Some of these results are doubtful; see the notes after them.", "structure": {"cell": {"a": 7.117, "c": 8.765}, "sites": [["K", "1a", 0, 0, 0], ["K", "2d", "1/3", "2/3", 0.3197], ["In", "1b", 0, 0, 0.5], ["Cr", "2d", "1/3", "2/3", 0.8427], ["Cl", "3e", 0.5, 0, 0], ["Cl", "6i", 0.1719, 0.8281, 0.6759]], "relaxed_in": "r²SCAN+U+rVV10 (U = 1 eV on Cr)", "starting_structure": "a calculated one from the Alexandria database"}, "values": {"magnetic_order": "antiferromagnetic", "kind_of_order_is_decided_in_this_method": true, "net_moment_μB_per_formula_unit": 0.0, "site_moments_μB": {"Cr": [3.6, -3.6]}, "list_of_orders": [{"order": "the ground state's order (spins opposed in none of the Cr–Cr pairs at 4.95 Å and all at 7.28 Å)", "energy_meV_per_magnetic_atom": -73}, {"order": "spins opposed in 1/3 of the Cr–Cr pairs at 4.95 Å and 1/3 at 7.28 Å", "energy_meV_per_magnetic_atom": -9.4}, {"order": "parallel spins", "energy_meV_per_magnetic_atom": 0}, {"order": "spins opposed in 2/3 of the Cr–Cr pairs at 4.95 Å and 2/3 at 7.28 Å", "energy_meV_per_magnetic_atom": 60}, {"order": "spins opposed in all of the Cr–Cr pairs at 4.95 Å and all at 7.28 Å", "energy_meV_per_magnetic_atom": 92}]}, "ground_state": {"method": "r²SCAN+U+rVV10", "program": "dft", "energy_above_hull_meV_per_atom": 75}, "notes_on_the_results": {"notes": ["By their coarse meshes of k-points, the list's energies can be several meV off.", "The crystal's relaxation moved far from the starting structure.", "Spins are parallel out to 7.12 Å, and opposed in all of the Cr–Cr pairs at 7.28 Å and in none at 8.67 Å. The spins form (001) layers 2.8 to 6.0 Å apart, two up and two down. The pairs that Cl bridges at over 140° are Cr–Cl–Cr at 4.95 Å (180°), all parallel.", "This is the lowest state found from 23 collinear starts. The list's distances and energies, per Cr, are from rougher runs with fewer k-points, on one structure close to the final one. With the two compared states relaxed and with the full k-points, this state lies 53 meV per Cr below parallel spins. The list leaves out further states, from +185 up.", "The electrons with a U may settle in several states, and this is the lowest that a search found in this cell.", "The crystal comes out as a metal with its U, which suits insulators: a U favours moments, and an order of charges or orbitals that would open a gap can be missed."]}}